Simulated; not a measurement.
{"formula": "C17H13BF2N2O", "space_group": "P-1", "property": "orbital make-up of the electronic states", "method": {"name": "r²SCAN+rVV10, with Löwdin's projections of the states", "program": "our DFT code", "known_error": "In our tests on 61 crystals, our DFT code and VASP agreed within 0.05 eV on a centre and 1 point on a share nine times in ten, but another choice of orbitals often changes a share by 10 to 60% of itself, and typically moves a centre by 0.1 eV, or by 0.3 for an early metal's d and 0.7 for a metal's p."}, "notes": ["Our DFT code projects the states on free atoms' orbitals, made orthogonal by Löwdin's method, and our own script averages over energy, so counts and shares are approximate.", "A shell's centre is the mean energy of the middle 80% of its filled states, over all its element's atoms, and its marks are the means around their 10% and 90% points. Its count includes its share of the bonds, so a formally empty shell has one too.", "Energies are from the valence-band top, and states are counted down to −12 eV. A shell may have gaps between its marks, so its centre is a mean and needn't be a level. Weight in a distant band can pull a mark far out, and the centre too.", "The shares of the highest filled and the lowest empty state are means over any states that are degenerate with them. Those within 0.3 eV can differ, since a flatter band nearby can outweigh that state.", "The rest of the states lies in shells that aren't named, such as most elements' outer s, or in no orbital, as between the atoms."], "caution": "Some of these results are doubtful; see the notes after them.", "structure": {"cell": {"a": 6.969, "b": 9.918, "c": 10.313, "alpha": 86.18, "beta": 70.38, "gamma": 86.04}, "sites": [["C", "2i", 0.1124, 0.2153, 0.4571], ["C", "2i", 0.1368, 0.1164, 0.3633], ["C", "2i", 0.1497, 0.3489, 0.4106], ["C", "2i", 0.1963, 0.15, 0.2217], ["C", "2i", 0.2112, 0.3838, 0.2701], ["C", "2i", 0.2181, 0.0427, 0.126], ["C", "2i", 0.2342, 0.2852, 0.1761], ["C", "2i", 0.2468, 0.5863, 0.9184], ["C", "2i", 0.2667, 0.0626, 0.9858], ["C", "2i", 0.2659, 0.4863, 0.8279], ["C", "2i", 0.2698, 0.7216, 0.8685], ["C", "2i", 0.2853, 0.9543, 0.8997], ["C", "2i", 0.3067, 0.5164, 0.6867], ["C", "2i", 0.3125, 0.7526, 0.7258], ["C", "2i", 0.3284, 0.6484, 0.6364], ["C", "2i", 0.3397, 0.9782, 0.7519], ["C", "2i", 0.3953, 0.1155, 0.6877], ["H", "2i", 0.0652, 0.1885, 0.5666], ["H", "2i", 0.1119, 0.0118, 0.398], ["H", "2i", 0.1321, 0.4262, 0.4838], ["H", "2i", 0.2134, 0.5609, 0.0269], ["H", "2i", 0.2433, 0.4877, 0.2343], ["H", "2i", 0.2467, 0.3824, 0.8665], ["H", "2i", 0.2656, 0.1883, 0.7216], ["H", "2i", 0.2865, 0.3132, 0.067], ["H", "2i", 0.2941, 0.1626, 0.9385], ["H", "2i", 0.3201, 0.4353, 0.6184], ["H", "2i", 0.3588, 0.6764, 0.5282], ["H", "2i", 0.4455, 0.1099, 0.5761], ["H", "2i", 0.4816, 0.848, 0.2826], ["B", "2i", 0.2134, 0.7951, 0.112], ["O", "2i", 0.187, 0.9203, 0.1845], ["N", "2i", 0.2545, 0.8264, 0.9535], ["N", "2i", 0.3475, 0.8811, 0.671], ["F", "2i", 0.0368, 0.7247, 0.1694], ["F", "2i", 0.3788, 0.7176, 0.1284]], "relaxed_in": "r²SCAN+rVV10", "starting_structure": "a measured one from the Crystallography Open Database"}, "values": {"filled_shells": {"C 2p": {"electrons_per_atom": 2.8, "centre_eV": -4.96, "lower_mark_eV": -9.5, "upper_mark_eV": -1.2}, "H 1s": {"electrons_per_atom": 0.7, "centre_eV": -5.7, "lower_mark_eV": -9.8, "upper_mark_eV": -3.3}, "B 2p": {"electrons_per_atom": 1.0, "centre_eV": -7.36, "lower_mark_eV": -10.0, "upper_mark_eV": -4.8}, "O 2p": {"electrons_per_atom": 4.5, "centre_eV": -5.12, "lower_mark_eV": -10.1, "upper_mark_eV": -2.1}, "N 2p": {"electrons_per_atom": 3.5, "centre_eV": -4.98, "lower_mark_eV": -10.1, "upper_mark_eV": -1.0}, "F 2p": {"electrons_per_atom": 5.5, "centre_eV": -5.02, "lower_mark_eV": -7.7, "upper_mark_eV": -3.4}}, "shares_within_0.3_eV_of_the_valence_band_top_percent": {"C 2p": 83, "N 2p": 9, "O 2p": 5, "F 2p": 1, "H 1s": 1, "the rest": 1}, "shares_within_0.3_eV_of_the_conduction_band_bottom_percent": {"C 2p": 63, "N 2p": 27, "O 2p": 6, "the rest": 3}, "shares_of_the_highest_filled_state_percent": {"C 2p": 83, "N 2p": 10, "O 2p": 4, "F 2p": 1, "the rest": 1}, "shares_of_the_lowest_empty_state_percent": {"C 2p": 64, "N 2p": 26, "O 2p": 7, "the rest": 2}}, "ground_state": {"method": "r²SCAN+rVV10", "program": "our DFT code", "energy_above_hull_meV_per_atom": 190, "magnetic_order": "none"}, "notes_on_the_results": {"notes": ["What a shell has below the lowest energy that is counted, as in the 2s bands of N, O and F, is left out, so its count can be short. That limit may run through a band here, so the marks and centres of B 2p, O 2p and N 2p may depend on it.", "The remaining notes are on the crystal's structure and ground state.", "In our tests on crystals of molecules, so narrow a gap in r²SCAN+rVV10 was typically 25 to 40% narrower than HSE06's, which may itself be too narrow."]}, "run_times": {"this_property": ["Our DFT code, r²SCAN+rVV10 single point with density of states (72 atoms, 36 k-points, 324-point k-mesh for the density of states): 3.6 min on 16 vCPUs (Intel Xeon)."]}}